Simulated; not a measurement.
{"formula": "CoSbO2Br", "space_group": "P2_1/m", "property": "magnetic ground state among collinear orders", "method": {"name": "r²SCAN+U+rVV10 (U = 2.3 eV on Co)", "program": "dft", "known_error": "On oxides and halides with a U in our tests, it told rightly whether a magnet has a net moment or is an antiferromagnet in 158 of 184, missed measured ordered moments by 0.3 μB on average, and gave an order to 10 of 11 that really have none. Its competing phases and elements may have used any of our builds. Put on one zero, their energies agreed within 0.13 meV per atom in nine of ten, but about one magnetic run in fifty ended in another state."}, "notes": ["The moments are spins alone, and a site's is that within a sphere whose radius is about 0.4 of its atom's shortest bond.", "The values with spin–orbit coupling rest on a further run, with no atom moved and the spins started along c. All the others leave it out.", "In our tests on oxides, the gap in r²SCAN with a U missed measured ones by 0.5 eV on average, and was about as often too wide as too narrow."], "caution": "Some of these results are doubtful; see the notes after them.", "values": {"magnetic_order": "antiferromagnetic", "kind_of_order_is_decided_in_this_method": true, "net_moment_μB_per_formula_unit": 0.0, "site_moments_μB": {"Co": [2.59, -2.59]}, "with_spin_orbit": {"sizes_of_spin_moments_μB": {"Co": 2.59}}, "without_it_on_the_same_k_points": {"sizes_of_spin_moments_μB": {"Co": 2.59}}, "list_of_orders": [{"order": "the ground state's order (spins opposed in half of the Co–Co pairs at 3.14 Å, half at 4.40 Å, none at 6.08 Å and half at 6.53 Å)", "energy_meV_per_magnetic_atom": -13.2}, {"order": "spins opposed in half of the Co–Co pairs at 3.14 Å, half at 4.40 Å, all at 6.08 Å and half at 6.53 Å", "energy_meV_per_magnetic_atom": -11.5}, {"order": "spins opposed in none of the Co–Co pairs at 3.14 Å, all at 4.40 Å, all at 6.08 Å and none at 6.53 Å", "energy_meV_per_magnetic_atom": -4.6}, {"order": "spins opposed in none of the Co–Co pairs at 3.14 Å, all at 4.40 Å, all at 6.08 Å and all at 6.53 Å", "energy_meV_per_magnetic_atom": -4.4}, {"order": "parallel spins", "energy_meV_per_magnetic_atom": 0}, {"order": "spins opposed in all of the Co–Co pairs at 3.14 Å, all at 4.40 Å, none at 6.08 Å and all at 6.53 Å", "energy_meV_per_magnetic_atom": 0.2}]}, "structure": {"cell": {"a": 6.069, "b": 3.777, "c": 7.525, "beta": 76.47}, "sites": [["Co", "2e", 0.1572, 0.25, 0.0808], ["Sb", "2e", 0.1774, 0.25, 0.6032], ["O", "2e", -0.0095, 0.25, 0.8639], ["O", "2e", 0.9861, 0.25, 0.392], ["Br", "2e", 0.5306, 0.25, 0.182]], "relaxed_in": "r²SCAN+U+rVV10 (U = 2.3 eV on Co)", "starting_structure": "a calculated one from the Alexandria database"}, "ground_state": {"method": "r²SCAN+U+rVV10", "program": "dft", "energy_above_hull_meV_per_atom": 47}, "notes_on_the_results": {"notes": ["By their coarse meshes of k-points, the list's energies can be several meV off.", "The crystal's relaxation moved far from the starting structure.", "The lowest calculated mixture of competing phases rests on the fitted energy of Co, with which that metal's compounds are usually off by 0.1 eV for each of its atoms, and seldom by over 0.3. Alloys and other metal-rich compounds of Co are left out in r²SCAN+U+rVV10, and one of them might lower the mixture.", "Spins are opposed in half of the Co–Co pairs at 3.13 Å and in all at 3.78 Å. The spins form alternating (012) layers, 2.6 Å apart.", "This is the lowest state found from 16 collinear starts. The list's distances and energies, per Co, are from rougher runs with fewer k-points, on the structure relaxed from parallel spins. With the two compared states relaxed and with the full k-points, this state lies 14.6 meV per Co below parallel spins. The list leaves out further states, from −0.4 up.", "In its magnetic order, a distortion strains the crystal by up to 0.2%, which is averaged out in the structure that is given.", "The electrons with a U may settle in several states, and this is the lowest that a search found in this cell."]}}